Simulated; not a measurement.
{"formula": "LiVO2F2", "space_group": "P2_1/m", "property": "relaxed structure and formation energy", "method": {"name": "r²SCAN", "program": "dft", "known_error": "On oxides and halides in our tests, it missed measured formation enthalpies by 0.07 eV per atom and volumes by 1% on average. Its competing phases and elements may have used any of our builds. Put on one zero, their energies agreed within 0.13 meV per atom in nine of ten, but about one magnetic run in fifty ended in another state."}, "notes": ["A learned potential took the relaxation's first steps, and DFT finished it. No distortion of lower symmetry was looked for, except any that an order of spins or orbitals brings, so the crystal may be unstable against one.", "The hull is built from a list of measured and predicted phases of these elements, in the same method. Most of those were relaxed by a learned potential and then loosely by DFT, which in a few left the potential's cell as it was.", "In our tests the cohesive energies of 22 transition metals missed by 0.4 eV per atom on average, and a compound carries its elements' errors in proportion.", "A label such as O1 counts that element's sites, in the structure's order.", "The formation energy is relative to bcc Li, bcc V, O₂ molecules and F₂ molecules.", "The relaxed crystal is itself among the listed phases, one from the Materials Project.", "In our tests on thirteen oxides of pentavalent V, the gap in r²SCAN was from 13% narrower than the measured one to 30% wider, and more often wider."], "values": {"formation_energy_eV_per_atom": -2.83, "energy_above_hull_meV_per_atom": 21, "cohesive_energy_eV_per_atom": 5.11, "band_gap_eV": 2.3, "gap_is_direct": false, "least_direct_gap_eV": 2.83, "density_g_per_cm3": 3.24, "volume_Å3_per_atom": 10.92, "magnetic_order": "none", "dimensions_of_bonding": 3, "is_polar": false, "nearest_neighbours_Å": {"V–O": 1.58, "V–F": 1.88, "Li–F": 1.98}, "neighbours": {"Li": "5 F (1 at 1.98, 2 at 2.05 and 2 at 2.33 Å) and 1 O at 2.03 Å [LiF₅O octahedron, uneven bonds, angles 75 to 115°]", "V": "4 O (1 at 1.58, 2 at 1.81 and 1 at 2.47 Å) and 2 F at 1.88 and 1.91 Å [VO₄F₂ octahedron, uneven bonds, angles 73 to 107°]", "O1": "1 V at 1.58 Å and 1 Li at 2.03 Å", "O2": "3 V (2 at 1.81 and 1 at 2.47 Å, the nearest two 146° apart)", "F1": "1 V at 1.91 Å and 3 Li (1 at 1.98 and 2 at 2.33 Å)", "F2": "1 V at 1.88 Å and 2 Li at 2.05 Å"}, "shortest_distances_of_other_pairs_Å": {"Li–Li": 3.17, "Li–V": 3.4, "V–V": 3.45}, "lowest_mixture_of_other_formulas": [{"formula": "LiVOF4", "space_group": "P2_1/c", "share_of_atoms": 0.389, "formation_energy_eV_per_atom": -3.003, "structure_is_by_analogy": true}, {"formula": "V2O5", "space_group": "P4/n", "share_of_atoms": 0.389, "formation_energy_eV_per_atom": -2.478, "structure_is_from": "our own calculations"}, {"formula": "LiF", "space_group": "Fm-3m", "share_of_atoms": 0.222, "formation_energy_eV_per_atom": -3.171, "structure_is_from": "the Materials Project"}], "energy_above_that_mixture_meV_per_atom": 6}, "structure": {"cell": {"a": 6.152, "b": 3.461, "c": 6.604, "beta": 111.29}, "sites": [["Li", "2e", 0.1636, 0.25, 0.1982], ["V", "2e", 0.3473, 0.25, 0.7648], ["O", "2e", 0.1937, 0.25, 0.5143], ["O", "2e", 0.5998, 0.25, 0.1525], ["F", "2e", 0.1077, 0.25, 0.8839], ["F", "2e", 0.6441, 0.25, 0.7457]], "relaxed_in": "r²SCAN", "before_relaxation": {"source": "a calculated one from the Materials Project", "space_group": "P2_1/m", "cell": {"a": 6.15, "b": 3.477, "c": 6.57, "beta": 111.63}, "sites": [["Li", "2e", 0.1703, 0.25, 0.1994], ["V", "2e", 0.348, 0.25, 0.7664], ["O", "2e", 0.1918, 0.25, 0.5104], ["O", "2e", 0.5966, 0.25, 0.1514], ["F", "2e", 0.1093, 0.25, 0.8855], ["F", "2e", 0.6463, 0.25, 0.7467]]}}, "notes_on_the_results": {"notes": ["Through its 1 O and 5 F, Li shares edges with 4 Li, and corners with 6 V. Through its 4 O and 2 F, V shares edges with 2 V, and corners with 6 Li and 2 V (V–O–V 146°).", "The crystal lies 21 meV per atom above another structure of this formula, one from our own calculations in space group Pc. That structure has a formation energy of −2.850 eV per atom and 10.3 Å³ per atom, and is listed with 12 atoms in its primitive cell. On its own mesh of k-points, that structure's gap is 3.4 eV in r²SCAN.", "The V₂O₅ in the mixture lies 12 meV per atom below a measured form, which is in space group Pmmn (COD 2020756).", "No moments survive from a start with parallel spins.", "The band gap is indirect, from a point near k = (0, 0.33, 0.5) to the zone-boundary point k = (0.5, 0, 0). The least direct gap lies at the zone-boundary point k = (0.5, 0, −0.5). Here k is in the reciprocal axes of the conventional cell."]}, "run_times": {"relaxation_and_ground_state": ["r²SCAN single point (12 atoms, 80 k-points, spin-polarised): 14 s on 4 vCPUs (Intel Xeon).", "r²SCAN relaxation (12 atoms, 80 k-points, 11 steps): 24 s on 4 vCPUs (Intel Xeon).", "r²SCAN relaxation (12 atoms, 300 k-points, 2 steps): 8 s on 16 vCPUs (Intel Xeon).", "r²SCAN single point with band energies (12 atoms, 80 k-points, bands at 143 k-points): 8 s on 16 vCPUs (Intel Xeon).", "r²SCAN single point with band energies (12 atoms, 80 k-points, bands at 49 k-points): 12 s on 4 vCPUs (Intel Xeon).", "Together these used 7.6 vCPU-minutes."]}}